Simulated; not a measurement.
{"formula": "Y4Ru3Ag", "space_group": "P4/mmm", "property": "Mössbauer parameters", "of": {"nucleus": "99Ru"}, "method": {"name": "r²SCAN", "program": "dft", "known_error": "In our tests its isomer shifts missed 11 measured ones by 0.06 mm/s on average, of a range of 1.9."}, "notes": ["The parameters are for atoms at rest. Velocities are for the γ ray of 89.4 keV. The coupling is eQVzz, for the excited level's tabulated quadrupole moment Q of +231 mb (Stone, IAEA, INDC(NDS)-0833, 2021). A site's number counts its element's sites in the structure's order.", "The isomer shift is against Ru metal, from the density at the nucleus by a straight line that is fitted to the measured shifts of 11 sites. Four of those are complex ions, which we calculated in salts of our own choice. We haven't compared this nucleus's calculated couplings with measured ones."], "caution": "The crystal's structure or ground state is in some doubt; see the notes after the results.", "structure": {"cell": {"a": 4.861, "c": 6.913}, "sites": [["Y", "4i", 0, 0.5, 0.2398], ["Ru", "1a", 0, 0, 0], ["Ru", "1b", 0, 0, 0.5], ["Ru", "1c", 0.5, 0.5, 0], ["Ag", "1d", 0.5, 0.5, 0.5]], "relaxed_in": "r²SCAN", "starting_structure": "a calculated one from the Alexandria database"}, "values": {"sites": {"Ru1": {"isomer_shift_mm_per_s": -0.19, "quadrupole_coupling_mm_per_s": -0.05, "Vzz_1e21_V_per_m2": -0.63, "asymmetry": 0, "Vzz_axis": "along c"}, "Ru2": {"isomer_shift_mm_per_s": -0.1, "quadrupole_coupling_mm_per_s": -0.41, "Vzz_1e21_V_per_m2": -5.32, "asymmetry": 0, "Vzz_axis": "along c"}, "Ru3": {"isomer_shift_mm_per_s": -0.08, "quadrupole_coupling_mm_per_s": 0.43, "Vzz_1e21_V_per_m2": 5.5, "asymmetry": 0, "Vzz_axis": "along c"}}, "mean_isomer_shift_mm_per_s": -0.13}, "ground_state": {"method": "r²SCAN", "program": "dft", "energy_above_hull_meV_per_atom": 15, "magnetic_order": "none"}, "notes_on_the_results": {"notes": ["At Ru1, a coarser mesh of k-points changes the quadrupole coupling by 0.01 mm/s.", "By Löwdin's projections, Ru1's d orbitals hold 7.53 electrons, and dxy + dx²−y² − (dxz + dyz)/2 − dz² is −0.03, with z along the axis of Vzz; Ru2's d orbitals hold 7.64 electrons, and dxy + dx²−y² − (dxz + dyz)/2 − dz² is +0.03, with z along the axis of Vzz; Ru3's d orbitals hold 7.58 electrons, and dxy + dx²−y² − (dxz + dyz)/2 − dz² is −0.04, with z along the axis of Vzz. These counts move charge from anions to cations, so they compare only between sites with like neighbours, and to about 0.03 electron. A positive imbalance makes Vzz more positive, but uneven p orbitals, which aren't counted, often outweigh it.", "The remaining notes are on the crystal's structure and ground state.", "Another structure of this formula, one built by analogy with a form of Tm₄Ru₃Ag, in space group P4/mmm too but with its atoms arranged differently, lies 5 meV per atom below the crystal."]}, "run_times": {"this_property": ["r²SCAN single point with electric field gradients (8 atoms, 2,304 k-points): 14 s on 16 vCPUs (AMD EPYC).", "r²SCAN single point with electric field gradients (8 atoms, 1,210 k-points): 27 s on 4 vCPUs (Intel Xeon).", "r²SCAN single point (8 atoms, 490 k-points): 18 s on 4 vCPUs (AMD EPYC).", "Together these used 6.7 vCPU-minutes."]}}